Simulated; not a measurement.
{"property": "adsorption energy", "adsorbate": "NF3", "adsorbate_name": "nitrogen trifluoride", "adsorbate_formula": "F3N", "surface": "Ru(0001), with a full layer of H in fcc hollows", "series": ["Adsorption of fluorinating gases on Ru(0001), with a full layer of H in fcc hollows, changing the gas", "Adsorption of the compounds MF3 on Ru(0001), with a full layer of H in fcc hollows, changing the central atom M", "Adsorption of NF3 on Ru(0001), changing how the surface is ended"], "definition": "The energy of the slab with one adsorbate, less those of the relaxed clean slab and the free adsorbate, so that a negative one means binding. It has no zero-point, thermal or spin–orbit term.", "method": "Plane-wave PAW DFT in our DFT code, with a dipole correction and Gaussian smearing of 0.2 eV, extrapolated to none. r²SCAN+rVV10 relaxed the slabs at a cutoff of 570 eV with a shifted 2×2 mesh, and their energies are single points with a shifted 3×3 mesh. rev-vdW-DF2 and vdW-DF2 each relaxed the lowest structure and its references again, with no search of its own (so a looser form may be lower in it) and with the slab scaled to its own lattice, at 510 eV (570 for vdW-DF2). VASP 6.6.1 repeated the main single points at 600 eV, from two starts of the spins and with a free moment. Its slabs had real-space projectors, and each of their starts began with a rough run in RPBE. The free adsorbate is in a box, at Γ with 0.01 eV of smearing. Our DFT code's cutoffs are the middle of a smooth edge, and its single points have its search for lower electronic states. The slab's runs have no spin.", "slab": "The slab was cut from the bulk crystal, with 4 atomic layers. The lowest 2 are held at the bulk's places. Its cell has 64 Ru and 16 H, and one adsorbate on one side, which is 0.99 per nm².", "search": "The learned potential PET-MAD with D3 and another learned potential proposed poses from 208 starts and 48 further moves. DFT took a few steps in 10 trials, and went on to relax 4. The search was for the whole molecule, and didn't look for its reactions, whose products may lie much lower. Starts were put in contact, so a barrier may lie between the gas and a structure here.", "known_errors": "This sort of face wasn't checked against measurements. On others r²SCAN+rVV10 mostly bound small adsorbates too strongly, with mean errors of 23% for atoms, radicals and CO on bare metals, 31% for other molecules there and 41% on bare conducting compounds. Against the RPA on its own structures, on Cu, Ru, Mo and TiN, r²SCAN+rVV10 bound molecules more strongly by 0.42 eV on average (44%, in 38 cases), and atoms and radicals by 0.45 eV (12%, in 17). rev-vdW-DF2 did so by 21% and 13%. In 70 random cases, two searches that were at least as thorough as this one differed by over 0.05 eV in five (by up to 1.2 eV, or about 50%), and in a sixth only one of them found a minimum with the molecule whole. So a lower structure is missed in a few per cent or more. In 25 cases, 1.3 to 2 times the area moved the energy by 0.02 eV on average (1%), and 0.19 at most. On ten metallic faces two more held layers moved CO's and O's energies by 0.06 eV on average (2%), and by 0.13 at most.", "adsorption_energy_eV": {"r²SCAN+rVV10": -0.21, "rev-vdW-DF2": -0.15, "vdW-DF2": -0.17, "r²SCAN+rVV10 in VASP": -0.21}, "agreement": "The 3 functionals agree on the sign. They span 0.06 eV, or 29% of r²SCAN+rVV10's value.", "in_r²SCAN+rVV10": {"geometry": {"about": "A bond here is a distance within 0.4 Å of the sum of two covalent radii, or 0.3 Å with H.", "binding": "No atom of it is within bonding distance of the surface, and it has no ordinary hydrogen bond.", "pair_that_comes_nearest_to_a_bond_ang": {"adsorbate F to surface Ru": 3.64}, "height_of_its_lowest_F_over_the_outermost_Ru_ang": 3.63, "its_most_changed_bonds_free_and_adsorbed_ang": {"F–N": [[1.381, 1.383], [1.381, 1.383], [1.381, 1.383]]}, "largest_move_in_the_slab_but_for_H_ang": {"Ru": 0.0}, "shortest_distance_to_its_periodic_images_ang": 8.65}, "parts_of_the_energy_eV": {"straining_the_slab": 0.0, "straining_the_adsorbate": 0.0, "joining_the_two_in_those_shapes": -0.21}, "rVV10's_term_within_the_whole_eV": -0.17, "bader_charges_e": {"net_on_the_adsorbate's_atoms": -0.02}, "dipole_of_the_free_adsorbate_debye": 0.22, "work_function_clean_and_covered_eV": [5.08, 4.95], "d_band_centre_of_the_clean_site_from_the_fermi_level_eV": {"Ru": -1.82}, "vibrations": {"about": "Harmonic and unscaled. The slab is fixed. Modes against the surface are rough, and those under 100 cm⁻¹ aren't listed.", "free_per_cm": [1048, 856, 853, 647, 484, 484], "adsorbed_per_cm": [1040, 839, 839, 643, 481, 481], "change_of_zero_point_energy_on_adsorption_eV": 0.01}, "structure": {"about": "In Å, from the slab's nearest atom, with z along the outward normal.", "cell_ang": [[10.788, 0.0, 0.0], [-5.394, 9.343, 0.0], [0.0, 0.0, 24.0]], "adsorbate": ["N 0.00 0.06 3.23", "F 1.02 0.77 2.61", "F 0.11 -1.17 2.63", "F -1.12 0.58 2.61"], "nearest_atoms_of_the_slab": ["H 0.00 0.00 0.00", "H 1.35 2.34 0.02", "H -2.70 0.00 0.02", "H 1.35 -2.34 0.02", "H -1.35 2.34 0.02", "H 2.70 0.00 0.02", "H -1.35 -2.34 0.02", "Ru 1.35 0.78 -1.02", "Ru -1.35 0.78 -1.02", "Ru 0.00 -1.56 -1.02"]}}, "as_the_other_functionals_relaxed_it": {"rev-vdW-DF2": {"lattice_longer_by_percent": 0.5, "distance_from_its_F_to_Ru_ang": 3.78}, "vdW-DF2": {"lattice_longer_by_percent": 3.6, "distance_from_its_F_to_Ru_ang": 3.78}}, "orbital_levels_from_the_vacuum_eV": {"about": "An empty level within 1.2 eV of the vacuum is left out.", "r²SCAN+rVV10": {"free_adsorbate": {"highest_filled": -9.03}}}, "runs_below": "They are those on the slab with its adsorbate, and any that ran out of memory. The references' had like inputs, and are left out with their warnings. The first steps were stopped after six on purpose, which our DFT code can call a failure.", "run_times": ["relaxations with a learned potential, and not DFT (84 atoms): 20 s on one shared H100.", "search for poses with the learned potential PET-MAD-S 1.6.0 and D3 (84 atoms): 878 s on 16 vCPUs (AMD EPYC).", "r²SCAN+rVV10 first steps from several poses in our DFT code, 3 runs (84 atoms): 521 to 624 s each on 8 vCPUs (AMD EPYC, Intel Xeon).", "r²SCAN+rVV10 relaxation in our DFT code (84 atoms): 89 s on 8 vCPUs (AMD EPYC).", "r²SCAN+rVV10 forces at displaced structures, for vibrations, in our DFT code (84 atoms): 2,214 s on 8 vCPUs (Intel Xeon).", "r²SCAN+rVV10 single point in our DFT code, 4 runs (84 atoms): 280 to 544 s each on 8 vCPUs (AMD EPYC).", "rev-vdW-DF2 relaxation in our DFT code (84 atoms): 220 s on 8 vCPUs (AMD EPYC).", "rev-vdW-DF2 single point in our DFT code (84 atoms): 306 s on 8 vCPUs (Intel Xeon).", "vdW-DF2 relaxation in our DFT code (84 atoms): 247 s on 8 vCPUs (Intel Xeon).", "vdW-DF2 single point in our DFT code (84 atoms): 129 s on 8 vCPUs (Intel Xeon)."]}